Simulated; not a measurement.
{"formula": "Cu4MnCl6F", "space_group": "F-43m", "property": "magnetic ground state among collinear orders", "method": {"name": "r²SCAN+U (U = 1.7 eV on Mn)", "program": "dft", "known_error": "On oxides and halides with a U in our tests, it told rightly whether a magnet has a net moment or is an antiferromagnet in 158 of 184, missed measured ordered moments by 0.3 μB on average, and gave an order to 10 of 11 that really have none. Its competing phases and elements may have used any of our builds. Put on one zero, their energies agreed within 0.13 meV per atom in nine of ten, but about one magnetic run in fifty ended in another state."}, "notes": ["The moments are spins alone, and a site's is that within a sphere whose radius is about 0.4 of its atom's shortest bond.", "The polarisation is averaged over about 0.1 eV.", "r²SCAN binds monovalent Cu in halides too weakly against divalent Cu and the metal, by 0.3 to 0.5 eV for each Cu atom in our tests against measurement. So it makes the real CuCl, CuBr and CuI unstable, and halides with less Cu too stable."], "caution": "Some of these results are doubtful; see the notes after them.", "structure": {"cell": {"a": 10.232}, "sites": [["Cu", "16e", 0.3706, 0.3706, 0.3706], ["Mn", "4a", 0, 0, 0], ["Cl", "24f", 0.2447, 0, 0], ["F", "4c", 0.25, 0.25, 0.25]], "relaxed_in": "r²SCAN+U (U = 1.7 eV on Mn)", "starting_structure": "a calculated one, made by putting other elements into a structure from the Materials Project or the Crystallography Open Database and relaxing it with the learned potential PET-OMat"}, "values": {"magnetic_order": "ferromagnetic", "kind_of_order_is_decided_in_this_method": true, "net_moment_μB_per_formula_unit": 4.0, "magnetisation_T": 0.17, "site_moments_μB": {"Cu": -0.18, "Mn": 4.42}, "spin_polarisation_at_fermi_level_percent": 100, "whole_band_gap_of_the_insulating_spin_eV": 2.16, "list_of_orders": [{"order": "parallel spins", "energy_meV_per_magnetic_atom": 0}, {"order": "spins opposed in 2/3 of the Mn–Mn pairs at 7.24 Å", "energy_meV_per_magnetic_atom": 41}, {"order": "spins opposed in half of the Mn–Mn pairs at 7.24 Å", "energy_meV_per_magnetic_atom": 44}]}, "ground_state": {"method": "r²SCAN+U", "program": "dft", "energy_above_hull_meV_per_atom": 113}, "notes_on_the_results": {"notes": ["By their coarse meshes of k-points, the list's energies can be several meV off.", "This is the lowest state found from 18 collinear starts. The list's distances and energies, per Mn, are from rougher runs with fewer k-points, on the structure relaxed from parallel spins. With the full k-points, and relaxed only where that promised a gain, the best other state lies 40 meV per Mn higher. The list leaves out further states, from +51 up.", "The Mn ions lie on a symmetry axis and, by a rough count from the net moment, may have their d level partly filled. Uniform strains that split it led to no clearly lower state, but no run started from a Jahn–Teller distortion that alternates from ion to ion. So r²SCAN+U could have missed a gap that needs such a distortion, or an order of the orbitals or charges.", "The electrons with a U may settle in several states, and this is the lowest that a search found in this cell.", "The ground state's Fermi level lies less than 0.1 eV below a gap of about 1.8 eV, with 1 hole between them for every 12 atoms. It is a half-metal, with its gap in the minority spin.", "The crystal comes out as a metal with its U, which suits insulators: a U favours moments, and an order of charges or orbitals that would open a gap can be missed."]}}